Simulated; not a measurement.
{"material": "amorphous Hf₅₉Al₃₆Zr₅ oxide", "family": "optical oxide films and glasses", "design": {"base": "Hf", "second": "Zr", "second_percent": 5, "third": "Al", "third_percent": 36, "fourth": null, "fourth_percent": 0}, "nominal_atomic_percent": {"Al": 12.77, "Hf": 20.92, "O": 64.54, "Zr": 1.77}, "method": "One cell of this glass, which learned potentials quenched from the melt and DFT then relaxed. One cell's values scatter about the glass's. Springs kept the hot anions from pairing. So fast a quench leaves more disorder than a real glass has, and the composition may really crystallise or unmix. VASP then calculated the cells in r²SCAN+rVV10 at one k-point, without spin. A learned potential proposes how the ions follow a strain or a field, and directions in which it slides are pinned. That can leave one cell's modulus a fifth too high. The moduli are Voigt's averages, an upper bound. Neighbours are counted within 1.32 times the cation's usual distance to its three nearest anions, and their means are over the cations. The mean bond length averages each kind of bond's median. The formation energy is from the elements' crystals and molecules, with no correction. The electrons' responses are plain r²SCAN's. The spectrum is of independent electrons on a finer mesh, with the empty bands raised by HSE06's shift. Tauc's line is fitted where α is 30,000 to 200,000 per cm, and no gap is given where it ends well below the cells' lowest transitions. The index is at 633 nm, from ε∞ in a finite field, with that spectrum's dispersion.", "check_against_measurements": {"summary": "Against measurements on dense films and bulk glasses of oxides and oxynitrides, this method's mean error, and its root-mean-square error in a change, were: density 1% low and 5% (45 cases); Young's modulus 18% low and 21% (29 cases); index 1% high and 3% (34 cases); dielectric constant κ 3% low and 37% (76 cases); Tauc gap 13% low and 23% (31 cases, and 1 with no value). Over amorphous materials of all sorts, they were 1% high and 2% for 50 bond lengths, and 1% high and 13% for 53 coordination numbers. No formation energy or thermal conductivity was compared.", "properties": {"density": {"bar": "met", "least_change_taken_as_resolved": "12%"}, "Young's modulus": {"bar": "missed, with an error in a change of 21% (23% among films), against a bar of 11% and 64% for predicting no change", "least_change_taken_as_resolved": "26%"}, "refractive index": {"bar": "missed, with an error in a change of 4.1% among films, against a bar of 3.5% and 19% for predicting no change", "least_change_taken_as_resolved": "7%"}, "dielectric constant κ": {"bar": "missed, with an error in a change of 37% (45% among films), against a bar of 15% and 90% for predicting no change", "least_change_taken_as_resolved": "57%"}, "Tauc gap": {"bar": "missed, with an error in a change of 23%, against a bar of 9% and 39% for predicting no change", "least_change_taken_as_resolved": "26%"}, "mean bond length": {"bar": "missed, with an error in a change of 2.7% among films, against a bar of 2% and 22% for predicting no change", "least_change_taken_as_resolved": "4%"}, "mean coordination number": {"bar": "missed, with an error in a change of 13% (15% among films), against a bar of 10% and 69% for predicting no change", "least_change_taken_as_resolved": "17%"}}}, "atoms_in_the_cell": {"Al": 12, "Hf": 20, "O": 62, "Zr": 2}, "density_g_per_cm3": 7.334, "youngs_modulus_gpa": 143.286, "mean_coordination": 5.735, "mean_bond_length_angstrom": 2.032, "formation_energy_ev_per_atom": -3.528, "bulk_modulus_gpa": 125.039, "shear_modulus_gpa": 54.73, "failures": [], "structure_from_the_learned_potential": {"cubic_cell_side_angstrom": 10.505, "positions_angstrom": {"Al": [[8.878, 3.628, 9.105], [0.983, 10.355, 9.509], [7.954, 6.12, 9.962], [10.144, 5.818, 7.794], [5.591, 2.889, 5.294], [6.044, 6.956, 7.374], [6.02, 6.263, 4.627], [9.862, 2.241, 1.192], [10.25, 0.173, 4.156], [7.64, 9.895, 5.964], [7.799, 4.382, 6.273], [1.906, 1.585, 1.065]], "Hf": [[4.585, 6.108, 1.291], [2.648, 1.469, 6.119], [4.456, 9.247, 5.948], [0.885, 4.908, 1.942], [9.673, 8.515, 1.412], [7.366, 0.943, 9.32], [4.041, 8.497, 9.616], [5.386, 4.061, 8.594], [8.196, 4.775, 2.959], [6.424, 9.322, 1.099], [4.408, 0.734, 3.034], [3.966, 1.1, 9.098], [3.607, 4.509, 3.842], [7.646, 1.004, 3.197], [3.037, 6.672, 6.84], [9.333, 7.395, 4.686], [8.808, 8.771, 8.427], [10.306, 1.628, 7.323], [5.998, 3.14, 1.168], [1.224, 6.89, 9.903]], "O": [[8.138, 9.787, 10.188], [10.167, 10.347, 8.248], [2.692, 8.327, 5.925], [8.423, 2.077, 8.017], [4.749, 4.494, 0.004], [5.775, 4.452, 4.502], [7.246, 4.525, 9.371], [2.496, 7.739, 8.531], [9.686, 1.234, 2.768], [7.116, 6.004, 6.251], [7.405, 7.217, 8.616], [7.635, 6.667, 3.833], [8.429, 2.295, 0.039], [9.449, 4.154, 1.59], [5.017, 8.413, 7.826], [4.946, 7.079, 5.806], [1.516, 3.86, 3.714], [7.998, 9.602, 2.35], [10.269, 7.454, 8.403], [7.407, 10.217, 7.673], [2.916, 5.196, 2.106], [6.08, 1.448, 4.436], [8.654, 0.458, 4.999], [1.582, 4.946, 10.431], [0.047, 2.889, 8.995], [8.756, 8.54, 6.278], [5.74, 2.204, 9.628], [3.073, 7.223, 0.39], [0.435, 0.871, 0.346], [5.001, 9.435, 2.44], [5.394, 10.209, 9.886], [10.205, 8.917, 3.586], [2.914, 2.293, 10.322], [10.134, 5.772, 3.556], [3.531, 0.179, 4.77], [8.754, 3.968, 4.827], [9.543, 5.384, 9.533], [4.13, 0.438, 7.185], [5.562, 7.642, 0.298], [6.6, 5.083, 1.617], [4.728, 5.824, 7.983], [3.817, 2.834, 5.189], [2.664, 0.682, 2.264], [8.263, 7.328, 0.738], [1.447, 5.441, 7.954], [6.392, 3.361, 6.81], [10.345, 6.325, 6.034], [0.77, 0.759, 5.471], [0.355, 8.861, 10.346], [9.217, 4.36, 7.315], [7.459, 2.911, 2.635], [1.768, 1.173, 8.112], [0.963, 2.95, 1.457], [4.536, 2.901, 2.477], [3.709, 3.014, 7.994], [6.249, 0.975, 1.594], [0.388, 6.88, 1.336], [4.766, 6.295, 3.291], [1.149, 3.051, 6.516], [2.775, 10.092, 9.841], [2.517, 5.414, 5.357], [6.268, 9.31, 5.146]], "Zr": [[0.478, 4.523, 5.225], [1.882, 3.601, 8.963]]}}, "structure_relaxed_by_dft": {"cubic_cell_side_angstrom": 10.469, "positions_angstrom": {"Al": [[8.821, 3.621, 9.068], [0.968, 10.316, 9.451], [7.766, 6.012, 10.157], [10.042, 5.804, 7.826], [5.598, 2.866, 5.247], [6.001, 6.914, 7.374], [6.025, 6.256, 4.621], [9.85, 2.257, 1.177], [10.235, 0.192, 4.151], [7.595, 9.865, 5.933], [7.768, 4.355, 6.263], [1.912, 1.558, 1.043]], "Hf": [[4.526, 6.09, 1.235], [2.665, 1.483, 6.112], [4.428, 9.216, 5.898], [0.897, 4.881, 1.953], [9.682, 8.544, 1.435], [7.32, 0.945, 9.27], [4.022, 8.477, 9.588], [5.329, 4.023, 8.516], [8.207, 4.779, 2.966], [6.479, 9.231, 1.065], [4.442, 0.732, 2.982], [3.935, 1.078, 9.067], [3.637, 4.488, 3.813], [7.646, 1.027, 3.166], [2.996, 6.669, 6.831], [9.336, 7.381, 4.692], [8.689, 8.693, 8.417], [10.263, 1.587, 7.297], [6.063, 3.131, 1.081], [1.186, 6.878, 9.895]], "O": [[8.121, 9.803, 10.146], [10.093, 10.278, 8.22], [2.65, 8.316, 5.893], [8.389, 2.059, 7.974], [4.745, 4.477, 10.466], [5.808, 4.437, 4.477], [7.164, 4.436, 9.259], [2.463, 7.723, 8.521], [9.677, 1.265, 2.772], [7.068, 5.975, 6.247], [7.318, 7.14, 8.656], [7.637, 6.656, 3.833], [8.353, 2.324, 0.062], [9.458, 4.093, 1.628], [4.971, 8.369, 7.784], [4.899, 7.045, 5.764], [1.537, 3.832, 3.719], [8.016, 9.609, 2.354], [10.194, 7.435, 8.423], [7.327, 10.178, 7.638], [2.901, 5.214, 2.117], [6.073, 1.426, 4.399], [8.638, 0.459, 4.991], [1.574, 4.936, 10.406], [0.022, 2.867, 8.983], [8.68, 8.487, 6.278], [5.686, 2.188, 9.577], [3.04, 7.23, 0.415], [0.414, 0.869, 0.34], [5.05, 9.398, 2.409], [5.378, 10.157, 9.859], [10.21, 8.907, 3.598], [2.898, 2.297, 10.269], [10.122, 5.748, 3.576], [3.547, 0.214, 4.732], [8.727, 3.944, 4.828], [9.407, 5.361, 9.578], [4.11, 0.409, 7.161], [5.541, 7.588, 0.261], [6.847, 5.157, 1.312], [4.656, 5.798, 7.957], [3.829, 2.839, 5.154], [2.696, 0.64, 2.21], [8.19, 7.457, 0.745], [1.393, 5.431, 7.939], [6.356, 3.325, 6.777], [10.296, 6.314, 6.06], [0.777, 0.775, 5.469], [0.406, 8.844, 10.342], [9.167, 4.346, 7.32], [7.408, 2.956, 2.634], [1.738, 1.128, 8.099], [1.006, 2.928, 1.47], [4.583, 2.936, 2.429], [3.656, 2.955, 7.918], [6.273, 0.992, 1.549], [0.331, 6.847, 1.355], [4.852, 6.223, 3.213], [1.161, 3.038, 6.538], [2.755, 10.06, 9.829], [2.527, 5.388, 5.349], [6.244, 9.264, 5.094]], "Zr": [[0.532, 4.525, 5.247], [1.85, 3.588, 8.922]]}}, "run_times": ["melt and quench on the learned potential PET-MAD-S 1.6 (with VASP's single points, to correct its pressure), 6 runs (96 to 101 atoms): 6,547 to 9,695 s each on 4 vCPUs (AMD EPYC).", "r²SCAN+rVV10 relaxation in VASP, 6 runs (96 to 101 atoms): 281 to 577 s each on 16 vCPUs (AMD EPYC).", "r²SCAN response to a field in VASP, 4 runs (96 to 101 atoms): 1,040 to 1,860 s each on 16 vCPUs (AMD EPYC).", "r²SCAN+rVV10 force constants in VASP, 4 runs (96 to 101 atoms): 471 to 540 s each on 16 vCPUs (AMD EPYC, Intel Xeon).", "r²SCAN+rVV10 elastic constants in VASP, 6 runs (96 to 101 atoms): 698 to 1,400 s each on 16 vCPUs (AMD EPYC, Intel Xeon).", "HSE06 levels in VASP, 4 runs (96 to 101 atoms): 155 to 257 s each on 16 vCPUs (AMD EPYC, Intel Xeon).", "r²SCAN optical spectrum in VASP, 4 runs (96 to 101 atoms): 437 to 953 s each on 16 vCPUs (AMD EPYC, Intel Xeon)."]}